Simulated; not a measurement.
{"formula": "Na3WO4Cl", "space_group": "P4/nmm", "property": "an insulator's quasiparticle gap, as photoemission measures it", "method": {"name": "G₀W₀, starting from the crystal as relaxed in r²SCAN", "program": "dft", "settings": {"start": "r²SCAN"}, "as_run": ["G₀W₀ from r²SCAN, by the DFT code, on the structure that r²SCAN relaxed in the DFT code, with the screening's full dependence on frequency and without spin–orbit coupling or phonons."], "by_quantity": ["band gap, least direct gap: G₀W₀ from r²SCAN"], "in_general": "One step of many-body perturbation theory corrects a starting functional's band edges for screened exchange and correlation. Excitons, phonons and spin–orbit coupling, which usually lower absorption edges, are left out. Started from r²SCAN it averaged 0.1 eV above 24 simple solids' measured gaps, and started from HSE06 0.3, scattering by 0.2. From r²SCAN, shallow filled d levels left gaps too narrow, by 1.4 eV in CuCl and 0.5 in ZnO, probably partly because our basis is incomplete. The DFT code calculates the quasiparticle levels. Our own scripts extrapolate them in plane waves and k-points, interpolate the corrections onto the crystal's denser bands, and for heavy atoms may estimate spin–orbit coupling from its effect in r²SCAN.", "caveats": ["Leaving out phonons usually makes such a gap too wide, but G₀W₀ itself can fall short here, and the two errors then partly cancel: against measured gaps with the phonons' narrowing removed, G₀W₀ from r²SCAN was 0.3 eV too narrow in MgO and 0.9 in LiF."]}, "notes": ["G₀W₀ from r²SCAN, by the DFT code, on the structure that r²SCAN relaxed in the DFT code, with the screening's full dependence on frequency and without spin–orbit coupling or phonons."], "values": {"band_gap_by_G₀W₀_from_r²SCAN_in_eV": 7.71, "least_direct_gap_by_G₀W₀_from_r²SCAN_in_eV": 7.73, "excess_of_the_least_direct_gap_over_the_band_gap_by_G₀W₀_from_r²SCAN_in_eV": 0.02}, "structure": {"origin_choice": 2, "cell": {"a": 7.466, "c": 5.31}, "sites": [["Na", "2c", 0.25, 0.25, 0.3536], ["Na", "4d", 0, 0, 0], ["W", "2b", 0.75, 0.25, 0.5], ["O", "8i", 0.25, 0.5593, 0.298], ["Cl", "2c", 0.25, 0.25, 0.8386]], "relaxed_in": "r²SCAN", "starting_structure": "a measured one from the Crystallography Open Database"}, "notes_on_the_results": {"notes": ["Band gap by G₀W₀: 7.71 eV, indirect, from A to Γ. The least direct gap is 7.73 eV, at Γ. Other k-points, in another valley or along a flat band, lie so near an edge in energy that whether the gap is direct is too close to tell. Taken at face value, the valence band is 0.02 eV lower at Z than at A. In r²SCAN the valence-band top is at Z, where G₀W₀'s band is too near its own top to tell which is higher.", "In r²SCAN, G₀W₀'s two edge states lie 5.29 eV apart. With bare exact exchange in place of r²SCAN's exchange and correlation they would lie 14.5 eV apart, so screening takes back 6.8 eV. The quasiparticles' weights Z are 0.78 at the top and 0.86 at the bottom.", "Convergence: 16 k-points, with the screening and the empty bands cut off at 100 eV, give an unconverged 7.26 eV. Extrapolating the mesh, from 8 and 16 points, changes that by 0.00 eV. Extrapolating the basis, by runs with harder PAW files and cutoffs of up to 260 eV on a coarser mesh, and by a remainder that is fitted to higher cutoffs in small cells, changes it by +0.45 eV. The numerical error is about ±0.09 eV, mostly from the basis.", "Leaving out phonons usually makes such a gap too wide, but G₀W₀ itself can fall short here, and the two errors then partly cancel: against measured gaps with the phonons' narrowing removed, G₀W₀ from r²SCAN was 0.3 eV too narrow in MgO and 0.9 in LiF. Spin–orbit coupling changes r²SCAN's gap by under 0.02 eV."], "on_the_method": {"caveats": ["The numerical error is about ±0.09 eV, mostly from the basis."], "uncertainty_of_the_calculation": {"band gap": "0.09 eV"}}}, "run_times": {"this_calculation": ["G₀W₀@r²SCAN quasiparticle energies with their ground state, 5 runs (18 atoms): from 16 s (2 k-points, 744 bands, 100 eV screening cutoff) to 72 s (16 k-points, 744 bands, 100 eV screening cutoff) on 4 vCPUs (Intel Xeon), summing to 3.6 min.", "G₀W₀@r²SCAN quasiparticle energies with their ground state (18 atoms, 2 k-points, 2,903 bands, 260 eV screening cutoff): 85 s on 16 vCPUs (Intel Xeon).", "r²SCAN single point with band energies (18 atoms, 45 k-points, bands at 2 k-points): 10 s on 4 vCPUs (Intel Xeon).", "r²SCAN+SOC single point with band energies (18 atoms, 45 k-points, with a search for the band edges over many further k-points): 10 s on 16 vCPUs (Intel Xeon).", "Together these used 41 vCPU-minutes."]}}